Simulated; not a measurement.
{"formula": "SrLa6OsI12", "space_group": "R-3", "property": "magnetic moments under pressure", "method": {"name": "r²SCAN+rVV10, from cells of slightly less and more volume with the shape and atoms relaxed, at 0 K", "program": "dft", "known_error": "In our tests of r²SCAN on three strongly magnetic metals, the net moment's fall with pressure was within 12% of the measured one in two of them, but three times too small in YFe₂, and in 29 crystals whose d ln m/d ln V was 1 or more, another meta-GGA found no magnetic order in half, and typically differed by a factor of two in the rest."}, "notes": ["The values leave out spin–orbit coupling.", "The remaining notes are on the crystal's structure and ground state.", "Without a U, r²SCAN+rVV10 can turn an insulating oxide or halide with moments into a metal.", "r²SCAN+rVV10 can give a metal moments that are too large, or that the real one lacks, and can choose the wrong order."], "caution": "Some of these results are doubtful; see the notes after them.", "values": {"log_moment_slope_with_log_volume": 0.12, "hydrostatic_bulk_modulus_GPa": 16.9}, "structure": {"cell": {"a": 16.047, "c": 11.352}, "sites": [["Sr", "3a", 0, 0, 0], ["La", "18f", 0.0447, 0.1631, 0.3557], ["Os", "3b", 0, 0, 0.5], ["I", "18f", 0.0166, 0.5874, 0.1632], ["I", "18f", 0.0508, 0.1842, 0.8315]], "relaxed_in": "r²SCAN+rVV10", "starting_structure": "a measured one from the Crystallography Open Database"}, "ground_state": {"method": "r²SCAN+rVV10", "program": "dft", "energy_above_hull_meV_per_atom": 0, "magnetic_order": "ferromagnetic", "kind_of_order_is_decided_in_this_method": false}, "notes_on_the_results": {"notes": ["With 2% less and more volume (steps of 0.02 in ln V), and the shape and atoms relaxed, in the same magnetic order, the pressure changes by +0.36 and −0.32 GPa, which is a bulk modulus of 16.9 GPa. Each 1% of volume changes a by 0.30% and c by 0.40%.", "The integral of the spin density's size, which is 0.12 μB per atom, changes by −0.25% when squeezed and by +0.23% when stretched, so d ln m/d ln V is 0.12. The net moment doesn't change.", "Its elastic constants didn't settle whether the structure is mechanically stable, and these results are for it with its symmetry kept.", "The remaining notes are on the crystal's structure and ground state.", "The magnetic order is undecided, since a rougher run with opposed spins, which are slight within the atomic spheres, ended near or below parallel spins and wasn't followed up.", "Spin–orbit coupling takes the ground state's density of states at the Fermi level from 0.40 to 0.29 per eV per atom."]}, "run_times": {"this_property": ["r²SCAN+rVV10 relaxation in a fixed cell, 5 runs (20 atoms, 5×5×5 k-mesh, spin-polarised): from 59 s (1 step) to 3.1 min (5 steps) on 16 vCPUs (AMD EPYC), summing to 10 min."]}}